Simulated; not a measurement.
{"material": "amorphous SiO₂/largely crystalline HfO₂ with an oxide layer of 50% Ti and 50% U", "family": "dipole layers between amorphous silica and largely crystalline hafnia", "design": {"dopant": "U", "codopant": "Ti", "share": 50}, "added_cations_1e14_per_cm2": {"Ti": 3.63, "U": 3.63}, "method": "Learned potentials made this structure. NEP89 quenched the two films, and PET-MAD relaxed them, and then, with every mass set to 25 u, melted the middle of the stack at 5000 K, held it at 3200 K for 4.5 ps, cooled it to 1400 K in 9 ps and then to 100 K, and relaxed it. r²SCAN at 500 eV (PAW, Γ point, dipole correction) then relaxed it for up to 12 steps, towards 0.12 eV/Å. Atoms tagged 0 stayed where the potentials put them, and those tagged 2 moved as one body. The undoped stacks' and crystalline oxides' values were calculated beforehand in the DFT code, with the same PAW files. A threshold shift is the vacuum step of a blank, which is the same stack with a layer of HfO₂, less this stack's.", "check_against_measurements": "This method missed its check: for six elements, differences between mean shifts were 0.32 V off, where 0.25 was allowed and predicting no change gives 0.44. That supports a large change's direction, and not its size. The other quantities are unchecked. Measured with Ti alone, in other stacks: about +0.25 V for 1 nm of its oxide (Maeng et al., Applied Physics Letters 96, 082905, 2010). No measured shift was compared for U.", "limits": "There is no silicon channel, gate metal or fixed charge, and the layer was put at the interface by hand. The potentials have no explicit long-range electrostatics. PET-MAD's energies favour large dipoles more than r²SCAN's do, so it probably exaggerates differences between layers. The slab's free faces can set its gap. The melt's height is fixed by an assumed volume for each oxide, which the added thickness mostly repeats.", "note": "This is one small glass. Its step scatters from glass to glass by 0.6 to 1.2 V, depending on the layer, so only the mean of many is a prediction. A state's shares are as the DFT code divides it among the atoms, and another division would give other shares.", "zero_of_the_shifts": "The blank only adds HfO₂ to HfO₂, which should shift nothing, yet its vacuum step lies 0.26 ± 0.05 V from that of the stack with no layer, for an unknown cause. So the zero of these shifts is unsure by about that much, and those from the blank were mostly more negative than the measured ones. This layer's mean shift is negative from the blank and positive from the stack with no layer, so the calculation doesn't show which way it moves a threshold.", "threshold_shift_of_all_cells_V": {"mean": -0.193, "standard_error": 0.068, "cells": 116, "mean_from_the_stack_with_no_layer": 0.072}, "r2SCAN": {"vacuum_step_hafnia_less_silica_eV": -0.926, "slab_gap_eV": 2.101, "highest_filled_state_shares": {"O": 0.93, "Si": 0.0, "Hf": 0.05, "Ti": 0.0, "U": 0.02}, "lowest_empty_state_shares": {"O": 0.12, "Si": 0.0, "Hf": 0.0, "Ti": 0.01, "U": 0.87}, "threshold_shift_V": -0.662, "largest_force_left_eV_per_angstrom": 0.747, "dopants": {"Ti": {"effective_coordination_number": 4.43, "oxygen_bond_angstrom": 1.886, "share_of_its_oxygens_on_Si": 0.37, "share_of_its_oxygens_on_Hf": 0.42}, "U": {"effective_coordination_number": 3.92, "oxygen_bond_angstrom": 1.96, "share_of_its_oxygens_on_Si": 0.0, "share_of_its_oxygens_on_Hf": 0.56}}, "Si_O_Si_bridges": 45, "oxygens_on_one_Si": 6, "O_O_bonds": 0}, "structure_from_the_learned_potentials": {"cell_angstrom": [10.5, 10.5, 30.0], "elements": "O Si O O Si O O O O O O O Si Si O O Si Si O O Si O O O O O O Si Si O Si Si O Si Si Si O Si O O O Si Si O O O O O Si Si O O Si Si O O O O O O Si O O O O Si O O O O Si O O O O Hf O O Hf O O O O O O O Hf O O O O O O Hf O O O O Hf O O O Hf Hf O O Hf Hf O O O O O O O O Hf O Hf O Hf Hf O Hf O Hf O Hf O Hf Hf O Hf O O Hf O Hf Hf O O Hf O Hf Ti U O O O O U Ti O O O U O O O O O O O O U O O Ti Ti O O O", "tags": "1110101000100111000001001001111110110001010111110001001000010100101100101222221122111122212121221122121111222111111212221222212121112121222112111111111111111111111111111111", "positions_angstrom": [[2.06, 5.432, 10.3], [2.886, 6.088, 14.044], [10.346, 1.594, 11.154], [10.174, 3.996, 5.474], [6.212, 1.991, 11.916], [6.128, 1.006, 5.952], [5.69, 1.798, 10.392], [4.032, 7.667, 8.575], [0.287, 7.834, 7.79], [8.171, 8.088, 8.14], [8.547, 10.368, 12.252], [9.475, 1.37, 5.865], [5.433, 10.312, 6.846], [3.04, 4.237, 9.766], [9.736, 8.635, 10.147], [1.6, 9.986, 14.363], [9.619, 8.668, 8.54], [2.504, 10.096, 7.108], [2.319, 4.42, 5.852], [2.261, 8.677, 6.306], [0.765, 8.012, 6.246], [6.855, 7.094, 10.152], [1.303, 0.606, 6.735], [10.314, 9.224, 5.635], [8.326, 7.546, 12.249], [5.412, 8.695, 6.529], [7.575, 3.194, 5.776], [1.088, 5.467, 11.615], [4.99, 9.677, 11.931], [4.355, 4.435, 10.713], [6.831, 7.171, 11.763], [8.768, 1.109, 11.25], [10.159, 3.921, 9.988], [4.936, 7.294, 7.271], [5.006, 4.677, 12.196], [0.659, 2.957, 10.809], [6.409, 2.52, 8.078], [6.594, 1.3, 9.14], [6.242, 6.45, 7.718], [2.122, 2.865, 10.06], [8.523, 5.543, 8.698], [9.781, 7.839, 11.571], [10.264, 0.127, 6.519], [8.068, 0.971, 9.771], [0.896, 3.908, 12.122], [2.617, 8.22, 10.928], [6.24, 5.725, 12.201], [5.84, 8.351, 12.286], [9.132, 2.937, 6.182], [0.816, 5.0, 6.106], [6.099, 10.469, 8.329], [0.706, 4.655, 17.367], [6.217, 2.586, 6.453], [9.75, 4.507, 8.572], [10.298, 6.329, 11.213], [9.269, 3.171, 7.787], [0.504, 5.069, 7.704], [4.152, 6.164, 6.395], [0.719, 6.55, 5.542], [4.644, 9.637, 10.353], [3.755, 4.588, 6.625], [4.694, 9.413, 15.57], [2.544, 9.824, 8.7], [3.454, 4.271, 8.189], [0.357, 8.575, 12.525], [7.463, 6.754, 8.711], [5.495, 3.202, 12.657], [7.813, 2.261, 11.965], [3.888, 0.28, 6.705], [4.923, 3.544, 6.127], [3.429, 8.794, 9.627], [9.679, 10.195, 7.982], [1.086, 8.981, 19.193], [2.705, 2.447, 22.506], [10.479, 2.439, 22.701], [4.109, 7.688, 22.996], [2.737, 0.69, 24.457], [7.988, 0.69, 24.457], [10.444, 4.129, 19.196], [3.41, 7.67, 20.791], [10.473, 5.935, 22.705], [7.983, 4.189, 24.472], [9.089, 4.212, 20.885], [3.914, 4.229, 20.831], [3.9, 0.675, 20.843], [5.333, 1.184, 16.863], [9.356, 4.186, 22.996], [2.733, 4.187, 24.466], [0.298, 0.684, 24.516], [3.348, 5.319, 18.51], [2.696, 5.933, 22.509], [6.626, 7.726, 20.655], [7.946, 5.933, 22.511], [7.589, 5.985, 20.405], [7.955, 2.449, 22.51], [10.479, 9.433, 22.697], [1.325, 0.657, 20.593], [9.182, 7.634, 20.704], [1.446, 2.438, 24.088], [7.985, 7.686, 24.462], [3.226, 7.741, 17.218], [5.544, 7.693, 24.526], [7.601, 9.402, 20.392], [10.355, 0.754, 19.177], [9.11, 0.695, 20.849], [6.544, 4.195, 20.487], [4.109, 4.19, 22.996], [6.697, 2.441, 24.093], [5.225, 9.438, 22.704], [9.611, 0.724, 14.584], [6.546, 0.667, 20.528], [5.819, 4.1, 16.959], [0.74, 7.456, 17.023], [8.339, 3.99, 16.469], [2.768, 0.673, 16.306], [0.294, 7.687, 24.521], [2.615, 5.807, 20.391], [5.549, 0.69, 24.518], [9.361, 7.684, 22.993], [5.542, 4.189, 24.525], [5.147, 0.756, 18.967], [4.114, 0.691, 22.992], [2.733, 7.686, 24.463], [6.693, 5.938, 24.096], [5.23, 2.442, 22.703], [7.74, 2.464, 20.413], [5.222, 5.941, 22.71], [5.131, 4.162, 18.92], [2.703, 9.437, 22.508], [2.628, 9.534, 20.413], [9.974, 7.608, 18.753], [3.418, 1.922, 14.21], [1.445, 9.434, 24.088], [0.953, 6.255, 19.348], [7.955, 9.437, 22.509], [2.502, 2.408, 20.341], [0.291, 4.185, 24.522], [9.366, 0.686, 22.991], [6.695, 9.438, 24.09], [6.742, 6.351, 15.3], [8.442, 7.741, 17.269], [1.441, 5.933, 24.092], [6.301, 5.946, 18.679], [7.052, 2.384, 16.641], [1.93, 5.871, 17.235], [2.088, 9.171, 17.093], [2.494, 5.568, 15.494], [3.935, 2.452, 18.918], [1.683, 6.241, 12.906], [1.104, 2.374, 18.824], [7.403, 5.736, 16.875], [7.769, 9.568, 17.178], [1.367, 4.112, 20.642], [6.449, 9.62, 18.45], [8.26, 0.812, 17.085], [4.467, 0.586, 14.973], [3.504, 9.988, 18.64], [3.967, 5.146, 13.322], [5.848, 0.482, 12.548], [8.9, 5.699, 18.757], [6.819, 1.593, 14.733], [9.17, 2.473, 18.991], [3.62, 9.886, 12.769], [9.032, 9.546, 18.842], [1.08, 1.213, 14.963], [3.187, 7.682, 14.038], [6.503, 2.417, 18.726], [2.197, 8.559, 12.746], [7.968, 0.236, 14.089], [7.5, 9.483, 15.252], [0.574, 10.427, 17.128], [0.681, 2.89, 15.328]]}, "structure_after_r2SCAN": {"cell_angstrom": [10.5, 10.5, 30.0], "elements": "O Si O O Si O O O O O O O Si Si O O Si Si O O Si O O O O O O Si Si O Si Si O Si Si Si O Si O O O Si Si O O O O O Si Si O O Si Si O O O O O O Si O O O O Si O O O O Si O O O O Hf O O Hf O O O O O O O Hf O O O O O O Hf O O O O Hf O O O Hf Hf O O Hf Hf O O O O O O O O Hf O Hf O Hf Hf O Hf O Hf O Hf O Hf Hf O Hf O O Hf O Hf Hf O O Hf O Hf Ti U O O O O U Ti O O O U O O O O O O O O U O O Ti Ti O O O", "tags": "1110101000100111000001001001111110110001010111110001001000010100101100101222221122111122212121221122121111222111111212221222212121112121222112111111111111111111111111111111", "positions_angstrom": [[2.099, 5.443, 10.237], [2.876, 6.055, 14.036], [10.372, 1.622, 11.079], [10.174, 3.996, 5.474], [6.214, 1.963, 11.886], [6.128, 1.006, 5.952], [5.682, 1.835, 10.364], [4.032, 7.667, 8.575], [0.287, 7.834, 7.79], [8.171, 8.088, 8.14], [8.766, 10.445, 12.324], [9.475, 1.37, 5.865], [5.433, 10.312, 6.846], [3.076, 4.23, 9.762], [9.735, 8.62, 10.147], [1.502, 10.107, 13.933], [9.619, 8.668, 8.54], [2.504, 10.096, 7.108], [2.319, 4.42, 5.852], [2.261, 8.677, 6.306], [0.765, 8.012, 6.246], [6.85, 7.078, 10.14], [1.303, 0.606, 6.735], [10.314, 9.224, 5.635], [8.343, 7.503, 12.234], [5.412, 8.695, 6.529], [7.575, 3.194, 5.776], [1.138, 5.479, 11.545], [5.031, 9.591, 11.892], [4.374, 4.421, 10.733], [6.865, 7.093, 11.746], [8.808, 1.148, 11.251], [10.185, 3.936, 9.98], [4.936, 7.294, 7.271], [5.061, 4.642, 12.203], [0.697, 2.973, 10.785], [6.409, 2.52, 8.078], [6.594, 1.3, 9.14], [6.242, 6.45, 7.718], [2.162, 2.864, 10.05], [8.523, 5.543, 8.698], [9.783, 7.782, 11.541], [10.264, 0.127, 6.519], [8.05, 0.931, 9.806], [0.959, 3.935, 12.088], [2.588, 8.239, 10.921], [6.363, 5.609, 12.163], [5.849, 8.249, 12.234], [9.132, 2.937, 6.182], [0.816, 5.0, 6.106], [6.099, 10.469, 8.329], [0.561, 4.448, 17.3], [6.217, 2.586, 6.453], [9.75, 4.507, 8.572], [10.315, 6.289, 11.166], [9.269, 3.171, 7.787], [0.504, 5.069, 7.704], [4.152, 6.164, 6.395], [0.719, 6.55, 5.542], [4.642, 9.616, 10.333], [3.755, 4.588, 6.625], [5.902, 9.287, 15.134], [2.544, 9.824, 8.7], [3.454, 4.271, 8.189], [0.339, 8.461, 12.534], [7.463, 6.754, 8.711], [5.477, 3.142, 12.681], [7.809, 2.272, 11.942], [3.888, 0.28, 6.705], [4.923, 3.544, 6.127], [3.413, 8.785, 9.624], [9.679, 10.195, 7.982], [1.242, 8.444, 19.045], [2.673, 2.14, 22.412], [10.447, 2.132, 22.607], [4.077, 7.382, 22.902], [2.705, 0.383, 24.363], [7.957, 0.384, 24.363], [10.426, 3.914, 19.201], [3.408, 7.34, 20.719], [10.441, 5.628, 22.611], [7.951, 3.883, 24.378], [9.051, 3.939, 20.823], [3.908, 3.916, 20.729], [3.862, 0.357, 20.748], [5.488, 0.893, 16.819], [9.324, 3.879, 22.902], [2.701, 3.88, 24.372], [0.266, 0.377, 24.422], [3.271, 4.911, 18.415], [2.664, 5.626, 22.415], [6.611, 7.481, 20.533], [7.914, 5.626, 22.417], [7.52, 5.707, 20.34], [7.924, 2.142, 22.416], [10.448, 9.127, 22.603], [1.285, 0.294, 20.26], [9.153, 7.344, 20.607], [1.415, 2.131, 23.994], [7.954, 7.38, 24.368], [3.303, 7.232, 17.12], [5.512, 7.386, 24.432], [7.654, 9.106, 20.275], [10.208, 0.63, 18.875], [9.096, 0.455, 20.67], [6.502, 3.897, 20.444], [4.077, 3.883, 22.902], [6.666, 2.134, 23.999], [5.193, 9.131, 22.61], [9.986, 1.388, 14.584], [6.526, 0.328, 20.462], [5.926, 3.788, 16.924], [0.768, 7.095, 16.92], [8.378, 3.782, 16.363], [3.165, -0.329, 15.892], [0.262, 7.38, 24.427], [2.607, 5.484, 20.314], [5.517, 0.383, 24.424], [9.329, 7.378, 22.899], [5.51, 3.883, 24.431], [5.172, 0.407, 18.892], [4.083, 0.385, 22.898], [2.702, 7.38, 24.369], [6.661, 5.632, 24.002], [5.198, 2.135, 22.609], [7.699, 2.186, 20.362], [5.19, 5.634, 22.616], [5.087, 3.816, 18.882], [2.671, 9.13, 22.414], [2.624, 9.214, 20.33], [9.996, 7.238, 18.669], [3.746, 1.659, 14.429], [1.414, 9.127, 23.994], [0.871, 5.892, 19.376], [7.923, 9.13, 22.415], [2.448, 2.065, 20.235], [0.26, 3.878, 24.428], [9.334, 0.379, 22.897], [6.664, 9.132, 23.996], [6.432, 6.254, 15.449], [8.478, 7.422, 17.17], [1.41, 5.627, 23.998], [6.196, 5.645, 18.64], [7.282, 2.112, 16.747], [1.914, 5.489, 17.092], [2.2, 8.715, 17.078], [2.401, 5.262, 15.321], [3.904, 2.084, 18.822], [1.796, 6.27, 12.798], [1.019, 2.197, 18.747], [7.317, 5.474, 16.834], [8.027, 9.274, 17.089], [1.374, 3.795, 20.625], [6.62, 9.384, 18.301], [8.577, 0.586, 17.253], [4.946, 0.29, 14.869], [3.602, 9.549, 18.553], [4.083, 5.275, 13.309], [5.876, 0.429, 12.435], [8.802, 5.412, 18.681], [7.114, 1.335, 14.814], [9.053, 2.362, 18.863], [3.748, 9.713, 12.85], [9.197, 9.186, 18.726], [1.522, 1.071, 15.069], [2.96, 7.664, 14.262], [6.462, 2.11, 18.711], [2.16, 8.524, 12.759], [8.592, 0.301, 14.187], [8.604, 9.383, 15.233], [0.869, 10.257, 17.032], [1.664, 2.535, 16.013]]}, "run_times": ["melt and quench of 2 cells with the learned potential PET-MAD, 64 runs (172 atoms): 2,239 to 7,518 s each on 4 vCPUs (AMD EPYC, Intel Xeon).", "r²SCAN relaxation, 127 runs (172 atoms): 419 to 7,161 s each on 16 vCPUs (AMD EPYC, Intel Xeon).", "HSE06 single point, 3 runs (172 atoms): 728 to 854 s each on 16 vCPUs (AMD EPYC)."]}